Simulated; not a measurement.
{"material": "amorphous SiO₂/largely crystalline HfO₂ with an oxide layer of B", "family": "dipole layers between amorphous silica and largely crystalline hafnia", "design": {"dopant": "B", "codopant": null, "share": 50}, "added_cations_1e14_per_cm2": {"B": 7.26}, "method": "Learned potentials made this structure. NEP89 quenched the two films, and PET-MAD relaxed them, and then, with every mass set to 25 u, melted the middle of the stack at 5000 K, held it at 3200 K for 4.5 ps, cooled it to 1400 K in 9 ps and then to 100 K, and relaxed it. r²SCAN at 500 eV (PAW, Γ point, dipole correction) then relaxed it for up to 12 steps, towards 0.12 eV/Å. Atoms tagged 0 stayed where the potentials put them, and those tagged 2 moved as one body. A threshold shift is the vacuum step of a blank, which is the same stack with a layer of HfO₂, less this stack's.", "check_against_measurements": "This method missed its check: for six elements, differences between mean shifts were 0.32 V off, where 0.25 was allowed and predicting no change gives 0.44. That supports a large change's direction, and not its size. The other quantities are unchecked. No measured shift was compared for B.", "limits": "There is no silicon channel, gate metal or fixed charge, and the layer was put at the interface by hand. The potentials have no explicit long-range electrostatics. PET-MAD's energies favour large dipoles more than r²SCAN's do, so it probably exaggerates differences between layers. The slab's free faces can set its gap.", "note": "This is one small glass. Its step scatters by about 0.8 V from glass to glass, so only the mean of many is a prediction. A state's shares are as the DFT code divides it among the atoms, and another division would give other shares.", "caution": "Some of these results are doubtful; see the notes after them.", "zero_of_the_shifts": "The blank only adds HfO₂ to HfO₂, which should shift nothing, yet its vacuum step lies 0.26 ± 0.05 V from that of the stack with no layer, for an unknown cause. So the zero of these shifts is unsure by about that much, and those from the blank were mostly more negative than the measured ones. This layer's mean shift is negative from the blank and positive from the stack with no layer, so the calculation doesn't show which way it moves a threshold.", "threshold_shift_of_all_cells_V": {"mean": -0.07, "standard_error": 0.08, "cells": 127, "mean_from_the_stack_with_no_layer": 0.189}, "r2SCAN": {"vacuum_step_hafnia_less_silica_eV": -1.311, "slab_gap_eV": 4.165, "highest_filled_state_shares": {"O": 0.95, "Si": 0.0, "Hf": 0.05, "B": 0.0}, "lowest_empty_state_shares": {"O": 0.44, "Si": 0.0, "Hf": 0.54, "B": 0.02}, "threshold_shift_V": 0.395, "largest_force_left_eV_per_angstrom": 0.054, "dopants": {"B": {"effective_coordination_number": 2.95, "oxygen_bond_angstrom": 1.374, "share_of_its_oxygens_on_Si": 0.38, "share_of_its_oxygens_on_Hf": 0.48}}, "Si_O_Si_bridges": 41, "oxygens_on_one_Si": 14, "O_O_bonds": 0}, "structure_from_the_learned_potentials": {"cell_angstrom": [10.5, 10.5, 29.0], "elements": "O O O O O O O O O O Si O O Si O Si O Si Si Si O O Si O Si Si O O O O O O O O O Si Si Si Si O O O O Si Si Si Si O O O O O O Si O Si Si Si O Si Si O O O Si O O O O O O O O O Hf O O Hf O O O O Hf Hf O Hf Hf O O O O O O O Hf Hf Hf O O O Hf O O O O Hf O O O O O Hf Hf O O O O Hf O O O Hf Hf O O Hf Hf O O O Hf O Hf O O Hf Hf O Hf O Hf O O O O O O O B B O O O B O O B O B O O B B B", "tags": "11111101011001100110110011000111111010000000110010101101010001010100000021221212222211112112111112211221111222121222221121212211222221111121221111111111111111111111", "positions_angstrom": [[0.948, 6.518, 13.394], [4.708, 3.334, 14.906], [0.952, 8.236, 11.276], [1.271, 0.279, 10.068], [9.94, 5.984, 11.298], [0.449, 3.071, 13.503], [4.453, 9.65, 6.921], [2.146, 1.516, 12.183], [8.537, 1.467, 6.472], [7.866, 7.105, 10.488], [4.336, 4.837, 14.436], [7.376, 3.233, 5.159], [0.946, 4.693, 7.161], [3.667, 4.313, 11.432], [5.538, 0.389, 10.82], [6.876, 3.673, 9.083], [5.668, 2.308, 6.684], [5.265, 1.552, 11.941], [0.468, 1.64, 9.63], [7.638, 4.477, 6.2], [7.696, 4.575, 10.169], [6.994, 2.108, 9.527], [7.037, 1.801, 5.944], [3.736, 7.984, 8.98], [1.104, 2.796, 12.08], [0.363, 9.444, 10.345], [4.227, 7.091, 6.573], [0.634, 2.072, 6.752], [2.06, 8.692, 7.054], [7.237, 3.396, 16.467], [4.052, 4.951, 12.85], [3.867, 5.457, 10.26], [9.465, 9.927, 11.04], [10.458, 2.375, 10.985], [9.504, 8.212, 12.968], [10.15, 5.696, 7.185], [7.189, 5.002, 16.718], [1.544, 3.213, 7.49], [5.978, 0.838, 9.331], [6.539, 0.26, 5.567], [0.088, 8.867, 8.887], [5.784, 6.479, 8.55], [7.687, 3.846, 7.698], [4.573, 2.698, 7.81], [6.84, 7.43, 11.714], [4.65, 6.797, 9.716], [0.469, 8.68, 7.305], [9.09, 5.178, 6.06], [5.363, 7.366, 11.062], [5.279, 3.87, 8.725], [7.154, 8.958, 12.146], [10.352, 9.984, 6.529], [2.084, 3.966, 11.505], [8.667, 9.49, 12.378], [9.738, 0.863, 8.659], [0.085, 7.196, 12.225], [5.798, 6.813, 6.942], [8.791, 5.819, 10.136], [4.536, 1.378, 8.766], [9.944, 0.983, 7.059], [3.575, 8.362, 7.391], [5.705, 5.228, 17.425], [6.461, 5.6, 6.113], [3.62, 10.218, 16.006], [6.073, 9.755, 6.784], [4.615, 2.94, 11.337], [9.519, 5.755, 8.678], [6.605, 8.215, 6.632], [3.15, 3.108, 7.149], [6.627, 10.364, 8.2], [1.504, 2.949, 9.078], [10.481, 7.232, 6.788], [4.701, 1.492, 22.023], [2.196, 8.277, 15.927], [1.199, 8.213, 23.413], [1.196, 9.467, 21.83], [7.058, 8.202, 16.742], [6.447, 5.628, 22.313], [6.304, 1.288, 16.097], [1.201, 6.741, 22.025], [6.447, 4.254, 23.783], [8.195, 9.469, 21.83], [9.948, 5.63, 22.313], [4.7, 2.961, 23.415], [5.068, 7.353, 19.342], [2.72, 1.867, 18.716], [1.309, 6.113, 15.276], [0.695, 2.872, 19.012], [8.198, 6.744, 22.023], [7.14, 6.49, 13.032], [6.709, 1.761, 12.624], [1.202, 4.216, 21.833], [6.113, 0.191, 20.078], [3.226, 3.753, 19.297], [4.831, 5.402, 19.173], [1.329, 4.608, 19.646], [0.876, 2.681, 15.428], [2.95, 1.814, 23.84], [2.948, 4.255, 23.791], [8.262, 5.282, 17.906], [0.946, 9.55, 19.691], [9.944, 1.815, 23.84], [2.95, 7.065, 23.841], [6.499, 5.1, 20.151], [2.591, 8.257, 19.25], [8.259, 4.315, 19.643], [4.622, 1.661, 17.994], [6.448, 9.505, 23.788], [8.199, 1.497, 22.014], [4.698, 6.744, 22.021], [0.012, 7.48, 16.127], [9.946, 0.379, 22.314], [4.162, 1.653, 15.871], [6.447, 7.063, 23.84], [9.948, 7.065, 23.839], [4.704, 9.468, 21.828], [4.696, 4.216, 21.832], [2.948, 0.379, 22.313], [3.043, 0.202, 20.086], [1.228, 0.429, 18.283], [1.197, 1.492, 22.03], [4.618, 9.234, 19.734], [4.7, 8.213, 23.413], [2.488, 2.418, 16.796], [2.949, 9.506, 23.782], [8.198, 2.963, 23.409], [6.563, 0.955, 18.292], [10.061, 8.445, 18.788], [8.198, 4.221, 21.827], [6.453, 1.812, 23.838], [8.198, 8.214, 23.414], [9.947, 4.257, 23.784], [6.451, 0.376, 22.312], [0.094, 9.735, 16.208], [8.337, 0.006, 17.801], [9.851, 1.381, 18.358], [9.031, 8.695, 17.161], [8.056, 2.397, 19.0], [1.198, 2.965, 23.417], [8.517, 0.29, 13.34], [2.949, 5.627, 22.318], [9.943, 9.506, 23.785], [9.959, 5.24, 20.165], [2.92, 6.056, 20.183], [4.602, 8.101, 16.357], [9.976, 1.931, 16.501], [10.034, 0.378, 20.211], [0.502, 4.517, 15.921], [7.699, 1.381, 13.478], [2.358, 6.916, 19.193], [2.506, 1.572, 14.51], [7.688, 5.757, 15.323], [5.511, 5.911, 14.65], [3.499, 8.905, 16.096], [4.276, 0.977, 13.125], [3.105, 5.389, 15.296], [0.821, 8.629, 16.069], [7.904, 2.208, 14.551], [6.804, 6.07, 14.303], [1.608, 6.194, 18.329], [5.557, 9.61, 17.903], [5.776, 8.589, 16.956], [2.935, 1.322, 13.25], [7.143, 2.313, 15.657]]}, "structure_after_r2SCAN": {"cell_angstrom": [10.5, 10.5, 29.0], "elements": "O O O O O O O O O O Si O O Si O Si O Si Si Si O O Si O Si Si O O O O O O O O O Si Si Si Si O O O O Si Si Si Si O O O O O O Si O Si Si Si O Si Si O O O Si O O O O O O O O O Hf O O Hf O O O O Hf Hf O Hf Hf O O O O O O O Hf Hf Hf O O O Hf O O O O Hf O O O O O Hf Hf O O O O Hf O O O Hf Hf O O Hf Hf O O O Hf O Hf O O Hf Hf O Hf O Hf O O O O O O O B B O O O B O O B O B O O B B B", "tags": "11111101011001100110110011000111111010000000110010101101010001010100000021221212222211112112111112211221111222121222221121212211222221111121221111111111111111111111", "positions_angstrom": [[0.967, 6.703, 13.413], [5.005, 3.831, 14.879], [0.949, 8.297, 11.265], [1.299, 0.313, 10.05], [9.903, 6.071, 11.318], [0.396, 3.325, 13.451], [4.453, 9.65, 6.921], [2.048, 1.574, 12.275], [8.537, 1.467, 6.472], [7.878, 7.193, 10.354], [4.404, 5.234, 14.344], [7.376, 3.233, 5.159], [0.946, 4.693, 7.161], [3.655, 4.391, 11.407], [5.529, 0.451, 10.839], [6.876, 3.673, 9.083], [5.668, 2.308, 6.684], [5.278, 1.654, 11.921], [0.466, 1.659, 9.628], [7.638, 4.477, 6.2], [7.682, 4.615, 10.161], [6.999, 2.109, 9.522], [7.037, 1.801, 5.944], [3.736, 7.984, 8.98], [1.059, 2.894, 12.07], [0.374, 9.491, 10.323], [4.227, 7.091, 6.573], [0.634, 2.072, 6.752], [2.06, 8.692, 7.054], [7.37, 3.577, 16.469], [4.014, 5.105, 12.79], [3.854, 5.498, 10.216], [9.49, 10.025, 11.01], [10.441, 2.409, 10.972], [9.491, 8.334, 12.948], [10.15, 5.696, 7.185], [7.254, 5.224, 16.612], [1.544, 3.213, 7.49], [5.978, 0.838, 9.331], [6.539, 0.26, 5.567], [0.088, 8.867, 8.887], [5.784, 6.479, 8.55], [7.687, 3.846, 7.698], [4.573, 2.698, 7.81], [6.878, 7.54, 11.591], [4.656, 6.821, 9.699], [0.469, 8.68, 7.305], [9.09, 5.178, 6.06], [5.376, 7.425, 11.019], [5.279, 3.87, 8.725], [7.175, 9.068, 12.036], [10.352, 9.984, 6.529], [2.086, 4.006, 11.466], [8.67, 9.61, 12.337], [9.738, 0.863, 8.659], [0.064, 7.293, 12.226], [5.798, 6.813, 6.942], [8.782, 5.864, 10.123], [4.536, 1.378, 8.766], [9.944, 0.983, 7.059], [3.575, 8.362, 7.391], [5.811, 5.516, 17.356], [6.461, 5.6, 6.113], [3.647, 10.799, 16.001], [6.073, 9.755, 6.784], [4.622, 3.039, 11.322], [9.519, 5.755, 8.678], [6.605, 8.215, 6.632], [3.15, 3.108, 7.149], [6.627, 10.364, 8.2], [1.504, 2.949, 9.078], [10.481, 7.232, 6.788], [4.908, 2.179, 21.882], [2.374, 8.797, 15.778], [1.406, 8.9, 23.271], [1.403, 10.154, 21.688], [7.258, 8.856, 16.565], [6.654, 6.315, 22.171], [6.365, 1.583, 15.924], [1.408, 7.428, 21.884], [6.654, 4.941, 23.641], [8.402, 10.156, 21.688], [10.155, 6.317, 22.171], [4.907, 3.648, 23.273], [5.213, 7.935, 19.15], [2.897, 2.503, 18.619], [1.431, 6.608, 15.308], [0.852, 3.531, 18.932], [8.405, 7.431, 21.881], [7.242, 6.579, 12.866], [6.718, 1.892, 12.598], [1.409, 4.903, 21.691], [6.314, 0.833, 19.933], [3.394, 4.373, 19.242], [5.001, 5.968, 19.096], [1.499, 5.27, 19.5], [0.998, 3.249, 15.361], [3.157, 2.501, 23.699], [3.155, 4.942, 23.65], [8.379, 5.664, 17.689], [1.147, 10.187, 19.548], [10.151, 2.502, 23.698], [3.157, 7.752, 23.699], [6.721, 5.806, 20.021], [2.784, 8.898, 19.073], [8.457, 4.966, 19.529], [4.795, 2.288, 17.892], [6.655, 10.192, 23.646], [8.406, 2.184, 21.873], [4.906, 7.431, 21.88], [0.146, 8.09, 15.971], [10.153, 1.066, 22.172], [4.301, 2.188, 15.806], [6.654, 7.75, 23.698], [10.155, 7.752, 23.697], [4.912, 10.155, 21.686], [4.903, 4.903, 21.69], [3.155, 1.066, 22.171], [3.246, 0.823, 19.952], [1.391, 1.081, 18.183], [1.404, 2.179, 21.888], [4.817, 9.845, 19.592], [4.907, 8.9, 23.271], [2.638, 3.025, 16.721], [3.156, 10.193, 23.64], [8.405, 3.65, 23.267], [6.753, 1.606, 18.159], [10.261, 9.106, 18.619], [8.406, 4.908, 21.685], [6.66, 2.499, 23.696], [8.405, 8.9, 23.272], [10.154, 4.944, 23.642], [6.658, 1.063, 22.17], [0.332, 10.348, 16.008], [8.53, 0.666, 17.677], [10.009, 2.049, 18.312], [9.223, 9.378, 16.998], [8.236, 3.035, 18.991], [1.405, 3.652, 23.275], [8.509, 0.413, 13.304], [3.156, 6.314, 22.176], [10.15, 10.193, 23.644], [10.154, 5.95, 20.003], [3.082, 6.716, 20.042], [4.804, 8.741, 16.182], [10.134, 2.483, 16.43], [10.228, 0.999, 20.096], [0.537, 5.058, 15.917], [7.746, 1.549, 13.416], [2.595, 7.553, 18.994], [2.697, 2.256, 14.421], [7.596, 5.864, 15.148], [5.466, 6.446, 14.401], [3.642, 9.476, 15.988], [4.272, 1.158, 13.12], [3.153, 5.698, 15.225], [1.004, 9.205, 15.892], [8.019, 2.443, 14.434], [6.786, 6.311, 14.13], [1.914, 6.802, 18.087], [5.749, 10.213, 17.788], [5.972, 9.232, 16.797], [2.971, 1.631, 13.251], [7.254, 2.568, 15.529]]}, "notes_on_the_results": {"known_limit": "The melt's height was fixed by an assumed volume for each oxide, mostly near its crystal's, so the added thickness largely repeats that input, and says little about which volumes suit a glass. Also, the blank's own HfO₂ opens about two Si–O–Si bridges a cell, and leaves about four more oxygens on one Si, so a gain in bridges against the blank needn't mean that a layer makes any. "}, "run_times": ["melt and quench of 2 cells with the learned potential PET-MAD, 64 runs (164 atoms): 2,351 to 4,803 s each on 4 vCPUs (AMD EPYC, Intel Xeon).", "r²SCAN relaxation, 128 runs (164 atoms): 96 to 655 s each on 16 vCPUs (AMD EPYC, Intel Xeon).", "HSE06 single point, 4 runs (164 atoms): 414 to 902 s each on 16 vCPUs (AMD EPYC, Intel Xeon)."]}